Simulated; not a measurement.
{"formula": "GaAlBi2", "space_group": "R3m", "property": "optical response and colour of a metal", "method": {"name": "r²SCAN+rVV10", "program": "dft", "known_error": "In our tests on 21 metals, its reflectance near 633 nm missed the measured one by 4 percentage points in the median, but by 19 to 28 in copper, TiN and AuAl₂, and in an earlier test by 38 in VN."}, "notes": ["The spectrum is that of independent particles, without local fields or spin–orbit coupling. The free electrons' damping isn't calculated, but taken as 0.1 eV. The transitions between bands are smeared by 0.1 eV, and their lifetimes, which would smooth peaks and dips, are left out.", "A reflectance is a flat surface's at normal incidence, and the colour is that of its mirror reflection in daylight. They and ε are means over polarisations. The film is free-standing and has that mean ε, and the sunlight is AM1.5G. The sphere is far smaller than the wavelength, and a value for a range is a mean over photon energy. The dip is the lowest clear local minimum from 390 to 750 nm, and its place is only rough."], "caution": "Some of these results are doubtful; see the notes after them.", "structure": {"cell": {"a": 4.477, "c": 21.928}, "sites": [["Ga", "3a", 0, 0, 0], ["Al", "3a", 0, 0, 0.4996], ["Bi", "3a", 0, 0, 0.1247], ["Bi", "3a", 0, 0, 0.6251]], "relaxed_in": "r²SCAN+rVV10", "starting_structure": "a guess, made by putting other elements into another crystal's structure, and relaxing or resizing it with learned potentials"}, "values": {"unscreened_plasma_energy_of_free_electrons_eV": null, "polarisation_of_plasmon_and_onset": "none, as they are those of the mean ε", "lowest_plasmon_eV": null, "interband_onset_eV": null, "reflectance_percent": {"450 nm": 39, "550 nm": 40, "633 nm": 43, "650 nm": 44}, "permittivity_at_633_nm": {"ε1": 9.2, "ε2": 15}, "dip_in_reflectance": {"wavelength_nm": 470, "reflectance_percent": 38}, "interband_ε2": {"0.5 eV": 4.5, "0.75 eV": 4.9, "1 eV": 6.5, "1.25 eV": 12, "1.5 eV": 21, "2 eV": 14, "3 eV": 14, "5 eV": 11}, "colour_CIELAB": {"L*": 70, "a*": 3, "b*": 2, "C*": 3}, "sunlight_absorbed_by_an_opaque_piece_percent": 56, "daylight_through_a_10_nm_film_percent": 33, "width_of_hyperbolic_range_eV": 0.0, "absorption_of_a_small_sphere_in_water_um2_per_um3": {"400 to 700 nm": 9.2, "700 to 1350 nm": 2.9}, "mean_interband_ε2_from_800_to_2500_nm": 9.8}, "ground_state": {"method": "r²SCAN+rVV10", "program": "dft", "energy_above_hull_meV_per_atom": 18, "magnetic_order": "none"}, "notes_on_the_results": {"notes": ["In this method it is a semimetal, whose few free carriers depend on how the Fermi level is smeared. Their plasma energy comes out about 0.3 eV (0.3 across c and 0.2 along c), which is too rough to count as a value, and the plasmon gets none either.", "Up to 8 eV, the mean ε₂ of the transitions between bands has local peaks of 21 at 1.5 eV and 28 at 3.6 eV. It is already over 1 at 0.3 eV, the lowest energy that is looked at, so no onset is given.", "Between 0.5 and 5 eV, a small sphere of it in water absorbs with its most prominent peak at 4.76 eV, where its cross-section for each volume is 56 μm² per μm³ and ε is −3.9 + 9.0i. The sphere's plasmon needs ε₁ near −3.5 and a small ε₂.", "From 3.56 eV to 3.66 eV, ε₁ is negative for one polarisation and positive for another. But to count as hyperbolic it has to be larger in size than ε₂ in both, and no such range is 0.05 eV wide. Within that stretch it comes nearest at 3.60 eV, where ε is 4.2 + 28i across c and −3.7 + 28i along c.", "The remaining notes are on the crystal's structure and ground state.", "The ground state's bands, in r²SCAN+rVV10, touch or overlap only slightly, and that functional can close a real gap.", "Spin–orbit coupling takes the ground state's density of states at the Fermi level from 0.01 to 0.03 per eV per atom."]}, "run_times": {"this_property": ["r²SCAN+rVV10 single point with independent-particle optics (4 atoms, 500 k-points, 35 empty bands): 23 min on 4 vCPUs (AMD EPYC)."]}}